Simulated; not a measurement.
{"formula": "HfNbN2", "space_group": "Pbcm", "property": "band gap", "method": {"name": "HSE06, without phonons or spin–orbit coupling", "program": "dft", "known_error": "In our tests HSE06 closed several narrow gaps, of up to 0.3 eV, and an optical one of 0.75 eV. A zero can also be false where the real crystal has a lower symmetry."}, "notes": ["The calculation keeps the crystal's symmetry, so it could miss a gap that needs orbitals or charges to order, or atoms to pair."], "structure": {"cell": {"a": 6.115, "b": 5.288, "c": 5.508}, "sites": [["Hf", "4d", 0.1282, 0.081, 0.25], ["Nb", "4d", 0.38, 0.5857, 0.25], ["N", "4c", 0.3769, 0.25, 0], ["N", "4c", 0.8723, 0.25, 0]], "relaxed_in": "r²SCAN", "starting_structure": "a calculated one from the Alexandria database"}, "values": {"band_gap_eV": 0.0}, "ground_state": {"method": "r²SCAN", "program": "dft", "energy_above_hull_meV_per_atom": 57, "band_gap_eV": 0.0, "band_gap_with_spin_orbit_eV": 0.0, "magnetic_order": "none"}, "run_times": {"this_property": ["HSE06 single point with band energies (16 atoms, 5×5×5 k-mesh, bands at 9 k-points): 35 s on 16 vCPUs (AMD EPYC).", "HSE06 single point (16 atoms, 5×5×5 k-mesh): 46 s on 16 vCPUs (AMD EPYC).", "Together these used 22 vCPU-minutes."]}}